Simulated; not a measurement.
{"formula": "SrSi", "space_group": "Immm", "property": "electron–phonon coupling and superconductivity", "method": {"name": "An attempt at harmonic phonons and their coupling to the electrons by linear response in r²SCAN, without spin–orbit coupling, and then at the isotropic Eliashberg equations, with an assumed μ* of 0.13, the conventional value (arXiv:cond-mat/9604124), which we take at the phonons' root mean square energy", "program": "dft", "known_error": "In our tests on 39 superconductors it gave 0.3 to 5.5 times the measured transition temperature, and typically 1.3 times, on 20 its λ was typically 1.5 times the value inferred from experiment, and a few metals that hardly superconduct, or don't, got transitions of up to 12 K."}, "notes": ["The remaining notes are on the crystal's structure and ground state.", "A real form can lie above another if it is made at high pressure or temperature. DFT can also misrank two forms, as r²SCAN puts rutile above anatase, and hcp Co above bcc."], "caution": "Some of these results are doubtful; see the notes after them.", "values": {"electron_phonon_coupling_lambda": null, "superconducting_temperature_K": null}, "structure": {"cell": {"a": 4.82, "b": 12.894, "c": 18.033}, "sites": [["Sr", "2a", 0, 0, 0], ["Sr", "2c", 0.5, 0.5, 0], ["Sr", "4g", 0, 0.2916, 0], ["Sr", "4j", 0.5, 0, 0.3292], ["Sr", "8l", 0, 0.1661, 0.1877], ["Si", "4j", 0.5, 0, 0.1423], ["Si", "8l", 0, 0.1796, 0.3709], ["Si", "8l", 0, 0.3444, 0.4321]], "relaxed_in": "r²SCAN", "starting_structure": "a calculated one from the Materials Project"}, "ground_state": {"method": "r²SCAN", "program": "dft", "energy_above_hull_meV_per_atom": 48, "magnetic_order": "ferromagnetic", "kind_of_order_is_decided_in_this_method": false}, "notes_on_the_results": {"notes": ["No value is given. The ground state has moments, which a run in PBEsol didn't keep, and this calculation is of the crystal without them.", "The run's numbers follow all the same. They may be far off.", "The DFT code relaxed the crystal again in r²SCAN, where its volume is 0.1% smaller. Linear response gave its harmonic phonons and their coupling to the electrons, on a mesh that stands for a supercell 13 Å wide. The electrons' smearing of 0.4 eV, with which the phonons were calculated, can hide a weak charge-density wave. For the sums over the Fermi surface, the phonons and their coupling were interpolated onto a much denser mesh.", "Coupling: λ = 0.28, with 0.29 states per eV per atom at r²SCAN's Fermi level. The phonons that couple have a logarithmic mean of 15.6 meV and a root mean square of 19.6 meV, so λ⟨ω²⟩ = 109 meV². That product goes inversely as the mass of the atoms that move, so it weighs light atoms most, and compares the strength of scattering only between crystals of like masses. The highest phonon is 50.7 meV.", "Phonons under 15.3 meV give half of λ. By wavevector, the 36% of the zone that couples most strongly gives half. The three lowest of the 60 branches give 4%. By the atoms that move, Sr gives 0.15 and Si gives 0.13.", "Transition: the isotropic Eliashberg equations give none down to 0.1 K with an assumed repulsion of μ* = 0.13, or even 0.10. The anisotropic equations, which let the gap vary over the Fermi surface as it can in a clean crystal, and follow the density of states away from the Fermi level, give 0.13 K.", "The coupling makes the electrons 1 + λ = 1.28 times as heavy, and with that their heat capacity over the temperature is γ = 1.76 mJ/(mol K²) per formula unit. The bands alone give a plasma energy of E = 1.6 eV and a Fermi speed of v = 0.31 × 10⁶ m/s, in the mean over directions. With no isotropic transition, no gap, penetration depth or coherence length is given.", "With an eighth of the points on the mesh for the Fermi surface, λ comes out 2% lower. The density of states on the mesh for the Fermi surface is 3% above the converged one, so λ is probably about as much too high. The figure that is given for the states at the Fermi level is the converged one, and not the mesh's. The phonons' own mesh wasn't refined. The phonons were calculated directly at none of the wavevectors that would double the primitive cell, so an instability there could be missed.", "The remaining notes are on the crystal's structure and ground state.", "The crystal lies 48 meV per atom above another structure of this formula, a measured one (COD 1538529) in space group Cmcm.", "The magnetic order is undecided, since no order with opposed spins was tried. DFT often gives a metal weak moments that the real one lacks, so this one's may not be real."]}, "run_times": {"this_property": ["r²SCAN single point (20 atoms, 24 k-points): 20 s on 4 vCPUs (Intel Xeon).", "r²SCAN single point (20 atoms, 160 k-points): 17 s on 16 vCPUs (Intel Xeon).", "r²SCAN relaxation (20 atoms, 81 k-points, 5 steps): 26 s on 16 vCPUs (Intel Xeon).", "r²SCAN DFPT electron–phonon coupling with its ground state, Boltzmann resistivity and Eliashberg equations (20 atoms, 81 k-points, 3-point q-mesh, 1,536-point fine k- and q-mesh): 3.6 h on 60 vCPUs (Intel Xeon).", "Together these used 218 vCPU-hours."]}}